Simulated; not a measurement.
{"material": "amorphous SiO₂/largely crystalline HfO₂ with an oxide layer of 50% Pr and 50% W", "family": "dipole layers between amorphous silica and largely crystalline hafnia", "design": {"dopant": "Pr", "codopant": "W", "share": 50}, "added_cations_1e14_per_cm2": {"Pr": 3.63, "W": 3.63}, "method": "Learned potentials made this structure. NEP89 quenched the two films, and PET-MAD relaxed them, and then, with every mass set to 25 u, melted the middle of the stack at 5000 K, held it at 3200 K for 4.5 ps, cooled it to 1400 K in 9 ps and then to 100 K, and relaxed it. r²SCAN in our DFT code at 500 eV (PAW, Γ point, dipole correction) then relaxed it for up to 12 steps, towards 0.12 eV/Å. Atoms tagged 0 stayed where the potentials put them, and those tagged 2 moved as one body. The undoped stacks' and crystalline oxides' values were calculated beforehand in our DFT code, with the same PAW files. A threshold shift is the vacuum step of a blank, which is the same stack with a layer of HfO₂, less this stack's. The learned potential is poor for open 4f shells, so it melted La in place of Pr, and only the DFT relaxation tells the two apart. There Pr is trivalent, with its 4f electrons held in the core, so their levels are left out of the gap.", "check_against_measurements": "This method missed its check: for six elements, differences between mean shifts were 0.32 V off, where 0.25 was allowed and predicting no change gives 0.44. That supports a large change's direction, and not its size. The other quantities are unchecked. No measured shift was compared for Pr. No measured shift was compared for W.", "limits": "There is no silicon channel, gate metal or fixed charge, and the layer was put at the interface by hand. The potentials have no explicit long-range electrostatics. PET-MAD's energies favour large dipoles more than r²SCAN's do, so it probably exaggerates differences between layers. The slab's free faces can set its gap. The melt's height is fixed by an assumed volume for each oxide, which the added thickness mostly repeats.", "note": "This is one small glass. Its step scatters from glass to glass by 0.6 to 1.2 V, depending on the layer, so only the mean of many is a prediction. A state's shares are as our DFT code divides it among the atoms, and another division would give other shares.", "caution": "Some of these results are doubtful; see the notes after them.", "zero_of_the_shifts": "The blank only adds HfO₂ to HfO₂, which should shift nothing, yet its vacuum step lies 0.26 ± 0.05 V from that of the stack with no layer, for an unknown cause. So the zero of these shifts is unsure by about that much, and those from the blank were mostly more negative than the measured ones.", "threshold_shift_of_all_cells_V": {"mean": -0.408, "standard_error": 0.081, "cells": 127, "mean_from_the_stack_with_no_layer": -0.145}, "r2SCAN": {"vacuum_step_hafnia_less_silica_eV": -1.303, "slab_gap_eV": 3.32, "highest_filled_state_shares": {"O": 0.96, "Si": 0.03, "Hf": 0.0, "W": 0.0, "Pr": 0.01}, "lowest_empty_state_shares": {"O": 0.38, "Si": 0.01, "Hf": 0.04, "W": 0.57, "Pr": 0.01}, "threshold_shift_V": 0.008, "largest_force_left_eV_per_angstrom": 0.133, "dopants": {"Pr": {"effective_coordination_number": 5.98, "oxygen_bond_angstrom": 2.433, "share_of_its_oxygens_on_Si": 0.32, "share_of_its_oxygens_on_Hf": 0.32}, "W": {"effective_coordination_number": 4.28, "oxygen_bond_angstrom": 1.808, "share_of_its_oxygens_on_Si": 0.11, "share_of_its_oxygens_on_Hf": 0.39}}, "Si_O_Si_bridges": 45, "oxygens_on_one_Si": 6, "O_O_bonds": 0}, "structure_from_the_learned_potentials": {"cell_angstrom": [10.5, 10.5, 30.0], "elements": "O O Si O O O O Si O O O Si O O O Si O Si Si O O O O O O O Si O Si Si O O O Si O O Si O Si O Si O O O O Si O O Si O Si O O O O Si O O Si O O Si Si O O Si Si O Si Si O O O O Hf O O O O O O O O O Hf Hf O Hf Hf O O Hf O Hf O O O Hf O Hf Hf O O O O O O Hf Hf O O O Hf Hf O O Hf O Hf O O Hf O O O Hf O O O O Hf Hf O Hf O O O Hf O O O O Hf Hf O O W Pr W W O Pr O O O Pr O O W O O O O O O O O Pr O O", "tags": "10001001100001100100101100100110101011111001100111110011100001001111001122121112221222121112211211212121222122111212121122221221111222112111212111111111111111111111111111", "positions_angstrom": [[6.449, 8.992, 9.926], [10.329, 9.98, 5.465], [3.38, 1.358, 6.168], [6.757, 5.049, 8.362], [0.146, 9.937, 10.254], [6.169, 8.656, 5.665], [4.841, 9.188, 7.847], [3.401, 8.568, 11.662], [5.899, 5.386, 13.299], [3.032, 5.545, 5.24], [8.821, 7.913, 5.541], [7.364, 7.682, 6.208], [7.902, 3.769, 6.393], [7.977, 7.372, 15.314], [3.425, 1.695, 10.481], [0.332, 0.782, 6.284], [10.494, 8.426, 7.573], [4.303, 1.982, 9.155], [10.331, 9.633, 8.663], [9.469, 2.91, 8.389], [9.165, 3.994, 10.787], [4.723, 3.605, 8.989], [5.668, 5.608, 10.697], [5.416, 0.779, 9.317], [10.488, 4.592, 6.685], [1.016, 7.548, 5.274], [10.29, 3.496, 9.712], [3.54, 8.05, 5.902], [9.413, 3.357, 6.829], [5.784, 6.485, 12.09], [1.076, 2.379, 15.668], [0.295, 0.471, 7.887], [0.718, 2.556, 10.674], [10.304, 8.426, 5.943], [4.549, 7.508, 12.24], [1.853, 0.997, 5.848], [9.662, 0.127, 11.413], [8.558, 1.387, 11.192], [3.632, 1.141, 12.03], [0.299, 3.423, 13.21], [0.922, 2.213, 12.284], [9.912, 2.078, 5.961], [6.963, 6.157, 5.905], [6.786, 3.198, 10.317], [0.786, 4.671, 9.17], [3.625, 4.202, 6.006], [1.872, 6.428, 7.406], [2.057, 7.724, 11.816], [7.797, 8.557, 9.171], [3.866, 9.035, 10.154], [5.976, 4.42, 9.632], [0.164, 0.786, 12.5], [3.558, 1.579, 7.775], [3.666, 2.724, 5.317], [5.096, 1.447, 12.57], [5.104, 9.674, 9.342], [3.31, 10.059, 12.348], [4.324, 0.111, 5.701], [2.386, 6.914, 5.922], [5.187, 4.408, 6.374], [7.48, 7.823, 7.808], [8.59, 7.822, 11.794], [4.714, 9.126, 6.246], [2.556, 3.998, 7.23], [8.748, 9.455, 12.08], [8.022, 2.942, 11.294], [6.831, 4.261, 14.008], [2.453, 2.044, 12.737], [6.7, 4.818, 6.751], [1.29, 4.928, 7.641], [8.673, 7.626, 10.169], [8.692, 9.834, 8.779], [6.48, 5.68, 24.696], [1.23, 8.434, 22.935], [2.84, 3.483, 19.178], [1.221, 5.707, 22.744], [5.985, 9.245, 14.401], [8.234, 7.324, 18.99], [6.483, 1.857, 20.788], [4.734, 8.436, 22.923], [4.732, 0.461, 22.738], [6.48, 0.43, 24.691], [5.415, 1.051, 15.998], [2.977, 5.682, 24.69], [9.982, 9.554, 23.233], [8.228, 1.717, 24.328], [6.249, 8.474, 17.293], [8.228, 6.966, 24.325], [1.192, 0.733, 20.481], [0.67, 10.15, 18.847], [8.304, 4.699, 19.113], [4.73, 1.719, 24.322], [4.728, 3.185, 22.933], [4.8, 0.704, 20.591], [6.561, 4.574, 21.075], [9.979, 8.119, 24.76], [6.505, 7.101, 20.878], [8.266, 0.713, 20.617], [6.477, 8.122, 24.747], [4.767, 5.883, 20.646], [4.729, 6.971, 24.317], [8.264, 9.888, 19.05], [6.477, 2.871, 24.757], [6.548, 9.822, 21.061], [1.225, 3.182, 22.932], [9.977, 5.677, 24.696], [8.236, 8.431, 22.935], [9.936, 8.534, 19.427], [9.975, 4.301, 23.225], [9.976, 2.869, 24.753], [3.552, 3.232, 17.088], [10.0, 4.581, 21.075], [8.234, 6.012, 20.676], [2.976, 4.302, 23.225], [9.971, 9.822, 21.084], [2.983, 8.121, 24.746], [3.164, 8.449, 19.428], [9.983, 0.429, 24.704], [10.012, 3.406, 19.391], [2.891, 4.534, 21.028], [2.977, 2.87, 24.752], [2.982, 9.554, 23.221], [8.235, 0.455, 22.747], [4.731, 5.706, 22.74], [9.939, 7.107, 20.917], [1.228, 1.718, 24.324], [2.984, 0.43, 24.689], [5.329, 1.929, 18.501], [2.743, 8.588, 17.356], [4.774, 7.258, 19.114], [6.632, 3.369, 19.371], [6.48, 4.303, 23.227], [8.226, 3.178, 22.933], [1.226, 6.968, 24.324], [1.21, 4.761, 19.066], [8.357, 2.108, 19.012], [8.227, 5.706, 22.744], [1.261, 6.042, 20.683], [3.077, 7.049, 20.949], [3.12, 1.845, 20.369], [1.225, 0.459, 22.744], [1.126, 2.214, 18.905], [6.486, 9.554, 23.222], [6.485, 8.528, 19.388], [1.285, 7.604, 19.344], [0.147, 5.18, 15.248], [5.224, 2.649, 16.75], [9.785, 0.918, 17.124], [1.256, 8.531, 16.362], [7.038, 8.794, 15.735], [5.828, 3.279, 14.875], [1.06, 6.133, 13.062], [7.111, 7.375, 12.213], [4.78, 9.805, 19.202], [10.022, 1.877, 20.847], [8.753, 5.733, 16.844], [10.252, 7.944, 17.22], [8.085, 4.694, 14.881], [10.258, 3.367, 15.166], [6.585, 3.773, 17.288], [4.736, 4.386, 19.271], [9.748, 3.509, 17.106], [9.677, 6.972, 12.561], [1.58, 7.565, 14.937], [2.864, 9.848, 20.971], [8.96, 2.07, 14.991], [7.488, 3.249, 12.81], [6.744, 1.049, 13.964], [8.133, 10.199, 15.861], [0.842, 10.143, 15.821]]}, "structure_after_r2SCAN": {"cell_angstrom": [10.5, 10.5, 30.0], "elements": "O O Si O O O O Si O O O Si O O O Si O Si Si O O O O O O O Si O Si Si O O O Si O O Si O Si O Si O O O O Si O O Si O Si O O O O Si O O Si O O Si Si O O Si Si O Si Si O O O O Hf O O O O O O O O O Hf Hf O Hf Hf O O Hf O Hf O O O Hf O Hf Hf O O O O O O Hf Hf O O O Hf Hf O O Hf O Hf O O Hf O O O Hf O O O O Hf Hf O Hf O O O Hf O O O O Hf Hf O O W Pr W W O Pr O O O Pr O O W O O O O O O O O Pr O O", "tags": "10001001100001100100101100100110101011111001100111110011100001001111001122121112221222121112211211212121222122111212121122221221111222112111212111111111111111111111111111", "positions_angstrom": [[6.487, 9.014, 9.932], [10.329, 9.98, 5.465], [3.38, 1.358, 6.168], [6.757, 5.049, 8.362], [0.16, 9.923, 10.247], [6.169, 8.656, 5.665], [4.841, 9.188, 7.847], [3.502, 8.572, 11.614], [5.72, 5.311, 13.195], [3.032, 5.545, 5.24], [8.821, 7.913, 5.541], [7.364, 7.682, 6.208], [7.902, 3.769, 6.393], [8.986, 7.586, 15.021], [3.524, 1.592, 10.446], [0.332, 0.782, 6.284], [10.494, 8.426, 7.573], [4.358, 1.97, 9.122], [10.331, 9.633, 8.663], [9.469, 2.91, 8.389], [9.254, 3.94, 10.792], [4.723, 3.605, 8.989], [5.636, 5.632, 10.634], [5.528, 0.817, 9.207], [10.488, 4.592, 6.685], [1.016, 7.548, 5.274], [10.34, 3.45, 9.683], [3.54, 8.05, 5.902], [9.413, 3.357, 6.829], [5.827, 6.47, 12.037], [1.384, 2.081, 15.345], [0.295, 0.471, 7.887], [0.792, 2.453, 10.558], [10.304, 8.426, 5.943], [4.731, 7.628, 12.188], [1.853, 0.997, 5.848], [9.704, 0.1, 11.427], [8.55, 1.369, 11.31], [3.76, 1.056, 11.999], [0.56, 3.437, 13.045], [1.078, 2.156, 12.161], [9.912, 2.078, 5.961], [6.963, 6.157, 5.905], [6.828, 3.228, 10.321], [0.811, 4.654, 9.17], [3.625, 4.202, 6.006], [1.872, 6.428, 7.406], [2.228, 7.634, 11.658], [7.817, 8.576, 9.153], [3.926, 9.15, 10.142], [5.98, 4.419, 9.623], [0.246, 0.782, 12.465], [3.558, 1.579, 7.775], [3.666, 2.724, 5.317], [5.249, 1.33, 12.484], [5.17, 9.72, 9.31], [3.355, 10.013, 12.38], [4.324, 0.111, 5.701], [2.386, 6.914, 5.922], [5.187, 4.408, 6.374], [7.48, 7.823, 7.808], [8.697, 7.752, 11.739], [4.714, 9.126, 6.246], [2.556, 3.998, 7.23], [8.809, 9.402, 12.08], [8.062, 2.962, 11.299], [6.769, 4.322, 13.948], [2.592, 1.991, 12.659], [6.7, 4.818, 6.751], [1.29, 4.928, 7.641], [8.719, 7.64, 10.108], [8.696, 9.864, 8.758], [7.107, 5.491, 24.437], [1.857, 8.245, 22.676], [3.458, 3.254, 18.991], [1.849, 5.518, 22.485], [6.694, 9.167, 14.194], [8.864, 7.112, 18.765], [7.095, 1.643, 20.55], [5.361, 8.247, 22.665], [5.36, 0.272, 22.48], [7.107, 0.241, 24.432], [5.834, 0.831, 15.884], [3.605, 5.493, 24.431], [10.61, 9.365, 22.974], [8.855, 1.528, 24.07], [7.071, 8.108, 16.997], [8.856, 6.777, 24.067], [1.794, 0.541, 20.244], [1.283, 9.951, 18.583], [8.852, 4.496, 18.853], [5.357, 1.53, 24.063], [5.356, 2.996, 22.674], [5.384, 0.508, 20.294], [7.172, 4.371, 20.826], [10.607, 7.93, 24.502], [7.127, 6.914, 20.626], [8.878, 0.505, 20.358], [7.105, 7.932, 24.489], [5.391, 5.707, 20.385], [5.357, 6.782, 24.058], [8.909, 9.676, 18.798], [7.105, 2.682, 24.498], [7.162, 9.625, 20.787], [1.853, 2.993, 22.674], [10.604, 5.488, 24.437], [8.863, 8.242, 22.676], [10.562, 8.314, 19.196], [10.602, 4.112, 22.967], [10.604, 2.68, 24.494], [3.95, 3.06, 16.917], [10.59, 4.393, 20.822], [8.848, 5.804, 20.425], [3.603, 4.113, 22.967], [10.608, 9.626, 20.833], [3.61, 7.932, 24.488], [3.802, 8.253, 19.146], [10.61, 0.24, 24.446], [10.601, 3.235, 19.151], [3.535, 4.358, 20.798], [3.604, 2.681, 24.494], [3.61, 9.365, 22.963], [8.862, 0.266, 22.489], [5.358, 5.517, 22.481], [10.562, 6.904, 20.679], [1.855, 1.529, 24.066], [3.611, 0.241, 24.431], [5.664, 1.766, 18.431], [3.338, 8.368, 17.089], [5.412, 7.068, 18.832], [7.202, 3.133, 19.154], [7.107, 4.114, 22.968], [8.853, 2.989, 22.674], [1.854, 6.779, 24.066], [1.833, 4.545, 18.861], [8.962, 1.899, 18.775], [8.854, 5.516, 22.485], [1.897, 5.856, 20.435], [3.718, 6.868, 20.682], [3.652, 1.649, 20.235], [1.852, 0.27, 22.485], [1.701, 2.003, 18.644], [7.113, 9.365, 22.963], [7.112, 8.323, 19.122], [1.92, 7.418, 19.126], [0.277, 5.092, 15.007], [5.618, 2.439, 16.59], [10.538, 0.748, 16.976], [1.829, 8.233, 16.13], [7.81, 8.783, 15.509], [5.921, 3.16, 14.771], [1.23, 6.022, 12.896], [7.277, 7.143, 12.191], [5.422, 9.605, 18.896], [10.629, 1.688, 20.599], [9.092, 5.69, 16.627], [10.889, 7.609, 17.052], [7.783, 5.047, 14.907], [10.606, 3.235, 15.017], [7.11, 3.366, 17.068], [5.348, 4.235, 19.009], [10.29, 3.397, 16.915], [9.872, 6.925, 12.368], [2.143, 7.223, 14.728], [3.508, 9.651, 20.686], [9.148, 2.254, 14.742], [7.557, 3.353, 12.801], [7.011, 1.019, 13.792], [8.673, 10.32, 15.779], [1.327, 9.817, 15.57]]}, "notes_on_the_results": {"known_limit": "Where our DFT code holds a lanthanide's 4f shell in the core, it uses pslibrary's PAW files with an added f projector. That projector was set by agreement with VASP, so a repeat in VASP isn't wholly independent. "}, "run_times": ["melt and quench of 2 cells with the learned potential PET-MAD, 64 runs (170 atoms): 2,576 to 5,684 s each on 4 vCPUs (AMD EPYC, Intel Xeon).", "r²SCAN relaxation in our DFT code, 128 runs (170 atoms): 158 to 1,750 s each on 16 vCPUs (AMD EPYC, Intel Xeon).", "HSE06 single point in our DFT code, 4 runs (170 atoms): 580 to 999 s each on 16 vCPUs (AMD EPYC, Intel Xeon)."]}